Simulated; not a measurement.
{"step": "TaF5* → TaF4* + F*", "covered_by": "I*, 4 in the cell, or 2.9 a nm²", "face": "Al₃Ta(110)", "about": "Part of a network of reactions for the thermal atomic layer deposition of Al3Ta on itself. The slab was cut from the crystal at rev-vdW-DF2's lattice (a = 3.846, c = 8.550 Å), and is 8.1 Å thick, with its lowest 57% of atoms held and Al outermost. In rev-vdW-DF2 it had the lowest surface energy of 23 endings of 9 low-index faces that aren't polar, each in its smallest cell, at chemical potentials midway between those of the film's equilibria with its two neighbouring solids. In rev-vdW-DF2's tests of this slab with Cl, CO and an adatom, a finer k-mesh than the energies' moved an energy of adsorption by up to 0.01 eV (0.7%), a wider cell (where the site was the same) by 0.01 eV (0.6%), and more held layers by 0.04 eV (2.3%), where the percentages are of those energies' mean size.", "method": "Plane-wave PAW DFT in our DFT code. rev-vdW-DF2 made the structures and vibrations, from starts that learned potentials proposed, and r²SCAN+rVV10, optB88-vdW and RPBE are single points on those structures. optB88-vdW is close kin to rev-vdW-DF2, so their agreement shows little. RPBE has no dispersion, so it binds large fragments too weakly, to the slab and to each other. A star marks what is adsorbed. Energies are electronic, with no zero-point energy unless they say so. PET-MAD ran with D3 dispersion. The slab is Al66Ta18, with its lowest 48 atoms held, in a cell of 1.40 nm² by 25 Å, with a dipole correction. Its k-mesh is 2×2 shifted for structures and 3×3 for energies, which are extrapolated from a Gaussian smearing of 0.2 eV. Each energy had a search for lower electronic states. rev-vdW-DF2's also tested for a magnet, and the other methods have spin only where it found one. In a bond or a structure the slab's atoms are marked (s) and the layer's (l), and z is from the slab's highest atom under the layer alone. Atoms count as bonded within 1.22 times the sum of their covalent radii plus 0.1 Å, and hollows of different stacking aren't told apart. Wavenumbers are with the slab held still, so by the reduced mass the stretch of a bond to one of its atoms is too low, by up to about half where that atom is much the lighter. The layer is held still too, so the stretch of a heavy atom's bond to one of its light atoms can be several times too low. The layer's copies are spectators, and whatever the equation names is added to them. Every structure has that same count, which stay whole on the slab but are arranged anew, and its energy is taken against the layer alone, as its own search arranged it, which needn't be the lowest way. What is added can squeeze the spectators into the rest of a small cell, which can cost more than on a wide face at this coverage. Only a metal atom that is added, bare or in a complex, may bond to spectators, and not if one of its ligands is their like. Any other bond to one counts as another species, and so as another step. Whether such a layer would form, or last at a process's temperature, isn't tested here. Each reactant and product is at its lowest found, in a cell of its own with the whole layer. But TaF5* was sought by landing the free molecule, so a lower form may lie behind a barrier. A path may pass through such a form, and the values still count from the given one.", "the_layer_alone_in_rev-vdW-DF2": {"copies_by_their_bonds": {"I to 2 Al": 4}}, "search": "The learned potential PET-MAD began 18 scans and 40 guesses with the bonds half made, tried tops in 64 further arrangements of the spectators, and refined the lowest. DFT tried 1 of its lowest paths, and a lower one may exist. Moves between sites, of the spectators too, are taken to be faster than the step.", "known_errors": ["Against 15 barriers of small molecules on Ru, Rh, Ir and NiAl, derived from measurements (three are those of functionals that match molecular beams, one of them RPBE), the mean absolute error was 0.41 eV (46% of the mean size) in rev-vdW-DF2, 0.50 (55%) in r²SCAN+rVV10, 0.35 (39%) in optB88-vdW and 0.16 (18%) in RPBE. On average rev-vdW-DF2 put the 7 from the gas 0.56 eV (77%) too low, the 5 splittings on the surface 0.29 eV (31%) too low and the 3 recombinations 0.28 eV (22%) too high. In rev-vdW-DF2, 29 differences between them of over 0.2 eV (0.87 on average) were 58% off, and 86% had the right sign. So rev-vdW-DF2 missed our pass mark (0.2 eV and 25%, with differences under 50% off and 85% right in sign). RPBE met it. Trends between faces are barely tested. No measured case had a halogen, a precursor or a large ligand, or was on Mo or a silicide.", "In all 26 whole reactions that were checked against tabulated enthalpies (of metal halides, carbonyls and RuO₄), all four methods put the way from the gaseous precursor to the film too far uphill, by a mean 1.6 to 1.9 eV a molecule (47% to 57% of the mean size). Their spread doesn't show this error, and how it's shared among the steps is unknown.", "That check is of clean faces. Among spectators only two values were checked, water's binding among O on Ru and CO's barrier to burning among O on Rh (with 0.44 of a layer, against the measured 0.5), and the mean absolute error was 0.18 eV (20% of the mean size) in rev-vdW-DF2, 0.33 (37%) in r²SCAN+rVV10, 0.18 (21%) in optB88-vdW and 0.27 (30%) in RPBE. These are too few for a pass.", "A lower arrangement may exist. A fragment that is no step's reactant has seldom had such a start.", "Of 161 random states and tops on covered faces, a search twice as long from another seed found one lower by over 0.1 eV for 29 (18%), by 1.12 eV at most, and only a higher one for 25. It found one for 1 of the 2 that had none.", "In 14 random cases with no spin in the narrower cells, VASP's r²SCAN+rVV10 gave the saddles' heights over their two ends within 0.008 eV of this program's on average (1.0% of their mean size), and 0.04 eV at worst."], "outcome": "The top is a saddle that was converged on DFT's forces, with a negative curvature along its mode. DFT relaxations from its two sides gave the structures before and after it. Those could stop at 0.05 eV/Å, so either may be a shelf and no true minimum.", "top_above_the_reactants_eV": {"covered": {"rev-vdW-DF2": 0.06, "r²SCAN+rVV10": 0.09, "optB88-vdW": 0.07, "RPBE": 0.04, "range": "0.05 eV, of values near zero (0.03 eV without RPBE)"}, "clean": {"rev-vdW-DF2": 0.11, "r²SCAN+rVV10": 0.14, "optB88-vdW": 0.12, "RPBE": 0.07}}, "top_above_the_free_molecule_eV": {"covered": {"rev-vdW-DF2": -2.01, "r²SCAN+rVV10": -2.34, "optB88-vdW": -2.15, "RPBE": -0.61, "range": "1.73 eV, 97% of their mean size (0.33 eV without RPBE)", "signs": "agree"}, "clean": {"rev-vdW-DF2": -2.1, "r²SCAN+rVV10": -2.43, "optB88-vdW": -2.22, "RPBE": -0.81}}, "top_above_the_products_eV": {"covered": {"rev-vdW-DF2": 0.2, "r²SCAN+rVV10": 0.13, "optB88-vdW": 0.19, "RPBE": 0.3, "range": "0.17 eV, 83% of their mean size (0.07 eV without RPBE)"}, "clean": {"rev-vdW-DF2": 0.23, "r²SCAN+rVV10": 0.15, "optB88-vdW": 0.22, "RPBE": 0.33}}, "reaction_energy_eV": {"covered": {"rev-vdW-DF2": -0.14, "r²SCAN+rVV10": -0.04, "optB88-vdW": -0.12, "RPBE": -0.27, "range": "0.23 eV, 161% of their mean size (0.10 eV without RPBE)", "signs": "agree"}, "clean": {"rev-vdW-DF2": -0.12, "r²SCAN+rVV10": -0.01, "optB88-vdW": -0.1, "RPBE": -0.25}}, "rise_of_the_top_from_the_clean_face_eV": {"rev-vdW-DF2": 0.1, "r²SCAN+rVV10": 0.08, "optB88-vdW": 0.07, "RPBE": 0.19, "range": "0.12 eV, 109% of their mean size (0.03 eV without RPBE)", "signs": "agree"}, "entrance": "PET-MAD pressed the molecule through the layer onto the slab and lifted it off in several ways, and DFT relaxed only the highest point of the lowest one or two, with the height of its centre held and springs that keep its bonds from stretching far, which can raise it. A point whose layer then moved by over 0.8 Å is passed over, so the easiest way in may be lower. It lay 3.9 Å from the slab, and at -0.14 eV against the free molecule in rev-vdW-DF2. So no clear barrier over the gas was seen, but the potential may hide one further in.", "rates": {"about": "By transition-state theory, at kT/h over the highest in free energy of the top and the two sides, with no tunnelling, diffusion or count of equivalent paths. Where two fragments meet, a constant is per site, and is to be multiplied by both coverages. The adsorbate's atoms vibrate harmonically on a rigid slab, with imaginary modes and those under 50 cm⁻¹ raised to that, which understates the entropy of what is loosely bound. They leave out the layer's own vibrations and the entropy of its arrangements.", "°C": [200, 300, 400], "forward": {"rev-vdW-DF2_zero_point_change_to_the_top_eV": -0.01, "rev-vdW-DF2_prefactor_over_the_top_at_300_°C_per_s": "3.8e+12", "log10_rate_constant_per_s": {"rev-vdW-DF2": [12.0, 12.1, 12.2], "r²SCAN+rVV10": [11.8, 11.9, 12.1], "optB88-vdW": [12.0, 12.1, 12.2], "RPBE": [12.3, 12.4, 12.4], "range": [0.5, 0.5, 0.3], "range_without_RPBE": [0.2, 0.2, 0.1]}}, "backward": {"rev-vdW-DF2_zero_point_change_to_the_top_eV": 0.02, "rev-vdW-DF2_prefactor_over_the_top_at_300_°C_per_s": "1.4e+12", "log10_rate_constant_per_s": {"rev-vdW-DF2": [9.8, 10.2, 10.4], "r²SCAN+rVV10": [10.6, 10.8, 11.0], "optB88-vdW": [9.9, 10.3, 10.5], "RPBE": [8.7, 9.3, 9.7], "range": [1.9, 1.5, 1.3], "range_without_RPBE": [0.8, 0.6, 0.6]}}, "from_the_gas": {"about": "Of an ideal gas that is trapped at every collision, and then either leaves or takes this step, on 15 sites a nm². It assumes a free way to where the path begins, which may be a ready hole in the layer, so the real chance may be orders of magnitude lower.", "collisions_per_site_and_s_at_10_Pa": [4900.0, 4400.0, 4100.0], "log10_chance_per_collision_if_the_way_in_is_free": {"rev-vdW-DF2": [0.0, 0.0, 0.0], "r²SCAN+rVV10": [0.0, 0.0, 0.0], "optB88-vdW": [0.0, 0.0, 0.0], "RPBE": [-0.2, -0.7, -1.3], "range": [0.2, 0.7, 1.3], "range_without_RPBE": [0.0, 0.0, 0.0]}}}, "in_rev-vdW-DF2": {"apart": {"TaF5*": "Ta to 4 Al and 1 Ta; F to 1 Al (×4)", "TaF4*": "Ta to 4 Al and 1 Ta; F to 1 Al (×4)", "F*": "F to 2 Al"}, "along_the_path": {"before": {"eV_against_the_top_on_the_structures_mesh": -0.06, "parting_Ta1–F3_Å": 2.21, "bonded": "Ta to 4 Al and 1 Ta; F to 1 Al (×4)"}, "top": {"eV_against_the_top_on_the_structures_mesh": 0.0, "parting_Ta1–F3_Å": 2.4, "bonded": "Ta to 4 Al and 1 Ta; F to 2 Al; F to 1 Al (×3)"}, "after": {"eV_against_the_top_on_the_structures_mesh": -0.19, "parting_Ta1–F3_Å": 3.09, "bonded": "Ta to 4 Al and 1 Ta; F to 1 Al (×4); F to 2 Al"}}, "at_the_top": {"bonds_to_the_slab_Å": {"Ta1–Ta(s)": [2.69], "Ta1–Al(s)": [2.98, 3.0, 3.02, 3.08], "F3–Al(s)": [1.81, 2.35], "F4–Al(s)": [1.91], "F5–Al(s)": [1.82], "F6–Al(s)": [2.03]}, "own_bonds_Å": {"Ta1–F2": 1.9, "Ta1–F3": 2.4, "Ta1–F4": 2.06, "Ta1–F5": 2.14, "Ta1–F6": 2.02}, "bader_charge_e": -2.3, "bader_charges_e": {"Ta1": 1.73, "F2": -0.66, "F3": -0.91, "F4": -0.82, "F5": -0.84, "F6": -0.8}, "work_function_eV": {"the_layer_alone": 4.75, "with_it": 4.84}, "wavenumbers_cm-1": "65i 70 91 102 138 160 189 196 264 267 313 326 357 409 427 440 474 598", "to_the_nearest_spectators_Å": ["F3–I(l) 3.97", "F6–I(l) 4.05", "F4–I(l) 4.23"], "structure_Å": "Ta1 0.00 0.00 1.43; F2 1.68 0.43 2.19; F3 0.39 2.37 1.43; F4 -1.42 -1.46 1.75; F5 0.99 -1.87 1.72; F6 -1.62 1.14 1.80; Ta(s) -0.03 0.02 -1.26; Al(s) 1.38 -2.24 -0.02; Al(s) -1.50 2.17 0.05; Al(s) -1.50 -2.17 -0.03; Al(s) 1.40 2.30 -0.06; I(l) -0.04 6.19 2.42; I(l) -5.49 2.19 2.39; I(l) -5.49 -2.42 2.39"}}, "doubts": ["Some of these results are doubtful; see the notes after them."], "notes_on_the_results": {"doubts": ["In rev-vdW-DF2 1 of 3 starts of TaF5* didn't stay as they were. The lowest of those bonded to a spectator, or changed or pushed off one, 1.14 eV above the given state."]}, "run_times": ["a search for a fragment's layers with the learned potential PET-MAD (102 atoms): 1,970 s on 16 vCPUs (AMD EPYC).", "anneals by molecular dynamics, and relaxations with a learned potential, and not DFT (88 atoms): 87 s on one shared H100.", "relaxations with a learned potential, and not DFT (88 atoms): 1 s on one shared H100.", "rev-vdW-DF2 relaxation of a slab in our DFT code, 4 runs (88 atoms): 58 to 90 s each on 16 vCPUs (AMD EPYC).", "rev-vdW-DF2 single point on a slab in our DFT code, with a search for lower electronic states, 3 runs (88 to 94 atoms): 101 to 427 s each on 16 vCPUs (AMD EPYC, Intel Xeon).", "a search for a fragment's poses with the learned potential PET-MAD (90 atoms): 678 s on 16 vCPUs (AMD EPYC).", "a search for a step's saddles with the learned potential PET-MAD, 2 runs (90 to 94 atoms): 815 to 902 s each on 16 vCPUs (AMD EPYC, Intel Xeon).", "a search for a fragment's poses among spectators with the learned potential PET-MAD (94 atoms): 565 s on 16 vCPUs (AMD EPYC).", "rev-vdW-DF2 search for a saddle and its ends in our DFT code, with the learned potential PET-MAD choosing the steps (94 atoms): 765 s on 16 vCPUs (Intel Xeon).", "r²SCAN+rVV10 single point on a slab in our DFT code, with a search for lower electronic states, 2 runs (88 to 94 atoms): 188 to 326 s each on 16 vCPUs (AMD EPYC, Intel Xeon).", "optB88-vdW single point on a slab in our DFT code, with a search for lower electronic states, 2 runs (88 to 94 atoms): 77 to 110 s each on 16 vCPUs (AMD EPYC, Intel Xeon).", "RPBE single point on a slab in our DFT code, with a search for lower electronic states, 2 runs (88 to 94 atoms): 53 to 62 s each on 16 vCPUs (AMD EPYC, Intel Xeon).", "rev-vdW-DF2 force constants of an adsorbate by finite differences in our DFT code (94 atoms): 1,052 s on 16 vCPUs (Intel Xeon)."]}